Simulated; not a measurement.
{"subject": "ZnTe with As on 1.56% of the Te sites (2.8×10²⁰ cm⁻³)", "series": ["Dopants on 1.56% of the Te sites of ZnTe (2.8×10²⁰ cm⁻³)", "As on Te in ZnTe"], "host": {"name": "ZnTe", "space_group": "F-43m", "conventional_vectors_ang": {"a": [6.081, 0.0, 0.0], "b": [0.0, 6.081, 0.0], "c": [0.0, 0.0, 6.081]}, "about": "Its lattice was relaxed beforehand in our DFT code, with r²SCAN+rVV10.", "conduction_edge_at": "Γ", "valence_edge_at": "Γ"}, "cell": {"about": "One neutral dopant in a periodic cell with the undoped lattice, so the dopants form an ordered array, all of them substitutional, with no pairs, clusters or compensating defects. It doesn't show whether so much can be dissolved, or how much of it would be active in a real sample. In particular, one neutral dopant can't form a negative DX centre by taking another's electron.", "formula": "Zn64Te63As", "nearest_dopants_apart_ang": 17.2, "vectors_ang": [[0.0, 12.163, 12.163], [12.163, 0.0, 12.163], [12.163, 12.163, 0.0]]}, "structure": {"method": "r²SCAN in VASP 6.6.1 (our patched build), on a k-mesh of 3×3×3, through Γ, with our own optimiser. PBEsol first relaxed 6 starts with no symmetry in a cell of 64 atoms: the dopant on its site, with its neighbours moved out or in, with a bond broken in either of two ways, and shaken. r²SCAN then relaxed the lowest few there, each with the symmetry that it nearly had, and the best once more with no symmetry and a bond stretched. The lowest, and up to three others that might be lower at this concentration, were then relaxed in this cell. A form with less symmetry is taken only if it's lower by about 0.03 eV. In r²SCAN, a dopant whose valence differs from the replaced atom's began with a moment, and unless one is given lost it, or was lower without it. A hybrid's own relaxation, which wasn't run, might trap a carrier that this leaves free.", "site": "Te site, beside 4 Zn", "point_group": "-43m", "keeps_the_site's_symmetry": true, "dopant's_move_ang": 0.0, "bonds_ang": ["Zn 2.397", "Zn 2.397", "Zn 2.397", "Zn 2.397"], "the_replaced_atom's_bonds_ang": ["Zn 2.633", "Zn 2.633", "Zn 2.633", "Zn 2.633"], "atoms_near_the_dopant_ang": ["As 0.000 0.000 0.000", "Zn -1.384 1.384 1.384", "Zn 1.384 -1.384 1.384", "Zn -1.384 -1.384 -1.384", "Zn 1.384 1.384 -1.384"]}, "lattice_strain": {"method": "r²SCAN in VASP 6.6.1 (our patched build): the doped cell's stress, less the undoped cell's and corrected for the plane waves' cutoff and the forces left on its atoms, over the host's stiffness. This is the strain that would free the cell, to first order, averaged over the dopant's orientations. It includes the free carriers' own effect. The bands below are at the undoped lattice, and the gap's further change is the undoped host's under this strain, in r²SCAN.", "known_error": "Against measured lattices, for 17 dopants in Si, Ge, diamond, GaAs, GaSb and two oxides, the median error in the strain over the dopants' density was 0.25 Å³, or 9%, with every sign right, which passed our check. In those oxides, Nb's in SrTiO₃ was 1% too large, and Sn's in In₂O₃ 37% too small. It has no layered host.", "mean_linear_strain_percent": -0.139, "linear_strain_over_the_dopants'_density_ang3": -5.01, "gap's_further_change_eV": 0.021}, "bands": {"method": "Each method is a self-consistent run in VASP 6.6.1 (our patched build) on the structure above, with a Gaussian smearing of 0.08 eV and no spin–orbit coupling. Our own script unfolds its orbitals by projecting them on the host's Bloch states. A doped cell's band edge is where most of the weight of the host's edge state has gone, so the dopant's own states may lie in the gap beyond it. Where the dopant splits degenerate states, an edge or valley is the mean of those that fold onto one k-point of the cell. Changes are from the same cell with no dopant, and an edge's own shift is against the mean potential at the cores of the host's atoms beyond the dopant's neighbours. A share on an atom is that of the weight within all the atoms' spheres. Carriers count as free where over half of their orbital (or 35%, if that gives a whole number of them) lies on the host's few states nearest the edge, or nearly all on its nearest dozen, and the edge itself holds some. Two filled orbitals that share one such state evenly count as one. The plane waves reach 430 eV, with the PAW files As_GW, Te_GW and Zn_GW. The undoped host's Fermi surface for that many carriers comes from fine k-meshes of its primitive cell, in the same method, at 0 K, and gives the rigid bands' values. The unfolded band's shift and slope at 4 pairs of k-points then give the values with the dopant, and those with the same carriers in a uniform background in its place. Those points lie away from the array's Bragg planes, on HSE06's surface for the nearest of 0.5, 1, 2 or 3 carriers in the cell. An ordered array also slows an orbital just by mixing in the host's states that it folds nearby, as a random alloy wouldn't. So the slope is divided by that which the same mixture of up to 14 of the nearest would have in the rigid bands. The Fermi level and the edges keep the array's repulsion between those states, except among nearly level ones, whose mean is taken. The optical mass is ne²/ε₀ωp², with ωp unscreened, so a measured plasma edge lies lower by about √ε∞. It has no enhancement by phonons. None of these functionals has the carriers' dynamical screening, which narrows a real doped crystal's gap, and only the hybrid has part of their exchange. The absorption edge is the lowest vertical transition that the carriers don't block, whether or not it's allowed, with no excitons or band tails. The band that holds no carriers is taken to shift as its edge does. The array folds host states near the valence edge onto each other, and the dopant's self-consistent potential mixes them. The scattering potential is the root-mean-square matrix element between those that first become nearly level, about 0.14 eV from the edge and 0.45 Å⁻¹ apart, times the cell's volume. Where a second band is nearly level at the same wavevector, the mean includes the element with it too, which may be zero by symmetry. In the Born approximation the rate of scattering between them goes as its square. It isn't a mobility, and says nothing of scattering between other states. It's left out where the dopant mixes them strongly with further levels.", "known_error": "The masses missed our check against measured plasma energies: for 10 pairs of host and dopant, HSE06's median error was 32%, and the meta-GGAs' 19 to 34%. In HSE06, Mo in In₂O₃ got no mass, and counts as a miss. P in Ge was within 1%, Sn in In₂O₃ about 10% too light, C in GaAs 45% too heavy, and Nb in SrTiO₃ 65% too light. Two labs' masses for Al in ZnO themselves differ by a factor of 1.8. The rise of the absorption edge, or of the Fermi level over the valence edge, missed our check: for 10 donors in oxides and GaN, HSE06's was always above the measured one, by a median of 0.24 eV, or 82%, and the meta-GGAs' by 0.23 to 0.29 eV. It had the right order in 39 of the 41 pairs of one lab's samples that differ by over 0.05 eV. The gap's narrowing by carriers missed our check: for Si in β-Ga₂O₃ and Zn in GaAs, HSE06 gave only about 12% of that inferred from measurements, and the meta-GGAs about 5%. In our tests on F in ZnO and Al in Si, a cutoff of 620 eV with finer grids moved the meta-GGAs' change of gap, Fermi level and mass by at most 1%. For Al in 54 atoms of Si, a finer k-mesh moved HSE06's by 3%, 1% and under 1%. The array's shape matters. For 147 dopants in two shapes of cell, scaled to one concentration, r²SCAN's change of gap differed by a median of 0.012 eV (28% of it), and for one in ten by over 0.04 eV, or more than its own size. Between two shapes of cell, for 120 donors and acceptors in r²SCAN, the dopant's effect on the Fermi level differed by a median of 0.006 eV (2% of its depth), and for one in ten by over 0.04 eV (9%). Its effect on the mass differed by under 4% of the mass for nine in ten. ", "r²SCAN, a meta-GGA": {"k_mesh": "3×3×3, through Γ", "spin": "It was run without spin.", "outcome": "Each dopant gives 1 free hole to the host's valence band, or 2.8×10²⁰ cm⁻³.", "undoped_gap_eV": 1.861, "gap_change_eV": -0.04, "conduction_edge": {"shift_eV": 0.009, "weight_kept_percent": 100, "on_the_dopant_percent": 0.8}, "valence_edge": {"shift_eV": 0.048, "weight_kept_percent": 95, "on_the_dopant_percent": 3.1}, "next_valleys": [{"band": "conduction", "at": "L", "from_the_edge_when_undoped_eV": 0.355, "change_eV": 0.009}], "free_holes": {"with_the_dopant": {"fermi_level_below_the_valence_edge_eV": 0.098, "fermi_level_below_the_conduction_edge_eV": 1.92, "absorption_edge's_rise_eV": 0.136, "optical_mass_in_electron_masses": 0.517, "unscreened_plasma_energy_eV": 0.861}, "undoped_in_a_uniform_background": {"gap_change_eV": 0.005, "fermi_level_below_the_valence_edge_eV": 0.102, "absorption_edge's_rise_eV": 0.184, "optical_mass_in_electron_masses": 0.498, "unscreened_plasma_energy_eV": 0.877}, "undoped_with_rigid_bands": {"fermi_level_below_the_valence_edge_eV": 0.102, "absorption_edge's_rise_eV": 0.179, "optical_mass_in_electron_masses": 0.497, "unscreened_plasma_energy_eV": 0.878, "states_at_the_fermi_level_per_eV_cm3": 4.2e+21}, "rigid_bands'_change_with_spin_orbit_coupling": {"fermi_level's_depth_eV": 0.095, "optical_mass_percent": 7}}, "band_at_the_fermi_surface": {"slope_over_the_undoped_band's": 0.96, "at_each_pair_of_k_points": [0.96, 0.96, 0.96, 0.96], "with_only_the_seven_nearest_put_down_to_the_array": 0.96, "with_the_array's_own_slowing": 0.92, "weight_kept_percent": 92, "on_the_dopant_percent": 3.5, "mostly_in_its_shell": "p", "on_the_replaced_atom_when_undoped_percent": 1.3}, "scattering_potential_for_holes_eV_ang3": 30.0}, "TASK, a meta-GGA made for band gaps": {"k_mesh": "3×3×3, through Γ", "spin": "It was run without spin.", "outcome": "Each dopant gives 1 free hole to the host's valence band, or 2.8×10²⁰ cm⁻³.", "undoped_gap_eV": 2.624, "gap_change_eV": -0.043, "conduction_edge": {"shift_eV": 0.009, "weight_kept_percent": 99, "on_the_dopant_percent": 0.8}, "valence_edge": {"shift_eV": 0.052, "weight_kept_percent": 94, "on_the_dopant_percent": 3.4}, "next_valleys": [{"band": "conduction", "at": "L", "from_the_edge_when_undoped_eV": 0.262, "change_eV": 0.009}], "free_holes": {"with_the_dopant": {"fermi_level_below_the_valence_edge_eV": 0.1, "fermi_level_below_the_conduction_edge_eV": 2.681, "absorption_edge's_rise_eV": 0.129, "optical_mass_in_electron_masses": 0.521, "unscreened_plasma_energy_eV": 0.858}, "undoped_in_a_uniform_background": {"gap_change_eV": 0.0, "fermi_level_below_the_valence_edge_eV": 0.104, "absorption_edge's_rise_eV": 0.176, "optical_mass_in_electron_masses": 0.497, "unscreened_plasma_energy_eV": 0.878}, "undoped_with_rigid_bands": {"fermi_level_below_the_valence_edge_eV": 0.104, "absorption_edge's_rise_eV": 0.177, "optical_mass_in_electron_masses": 0.497, "unscreened_plasma_energy_eV": 0.878, "states_at_the_fermi_level_per_eV_cm3": 4.1e+21}}, "band_at_the_fermi_surface": {"slope_over_the_undoped_band's": 0.95, "at_each_pair_of_k_points": [0.95, 0.95, 0.96, 0.96], "with_only_the_seven_nearest_put_down_to_the_array": 0.96, "with_the_array's_own_slowing": 0.9, "weight_kept_percent": 91, "on_the_dopant_percent": 4.0, "mostly_in_its_shell": "p", "on_the_replaced_atom_when_undoped_percent": 1.3}, "scattering_potential_for_holes_eV_ang3": 29.0}, "LAK, a meta-GGA made for gaps and bonding": {"k_mesh": "3×3×3, through Γ", "spin": "It was run without spin.", "outcome": "Each dopant gives 1 free hole to the host's valence band, or 2.8×10²⁰ cm⁻³.", "undoped_gap_eV": 2.135, "gap_change_eV": -0.041, "conduction_edge": {"shift_eV": 0.009, "weight_kept_percent": 100, "on_the_dopant_percent": 0.8}, "valence_edge": {"shift_eV": 0.05, "weight_kept_percent": 95, "on_the_dopant_percent": 3.2}, "next_valleys": [{"band": "conduction", "at": "L", "from_the_edge_when_undoped_eV": 0.255, "change_eV": 0.009}], "free_holes": {"with_the_dopant": {"fermi_level_below_the_valence_edge_eV": 0.098, "fermi_level_below_the_conduction_edge_eV": 2.192, "absorption_edge's_rise_eV": 0.134, "optical_mass_in_electron_masses": 0.527, "unscreened_plasma_energy_eV": 0.853}, "undoped_in_a_uniform_background": {"gap_change_eV": 0.001, "fermi_level_below_the_valence_edge_eV": 0.102, "absorption_edge's_rise_eV": 0.18, "optical_mass_in_electron_masses": 0.506, "unscreened_plasma_energy_eV": 0.87}, "undoped_with_rigid_bands": {"fermi_level_below_the_valence_edge_eV": 0.102, "absorption_edge's_rise_eV": 0.179, "optical_mass_in_electron_masses": 0.505, "unscreened_plasma_energy_eV": 0.871, "states_at_the_fermi_level_per_eV_cm3": 4.2e+21}}, "band_at_the_fermi_surface": {"slope_over_the_undoped_band's": 0.96, "at_each_pair_of_k_points": [0.96, 0.95, 0.96, 0.96], "with_only_the_seven_nearest_put_down_to_the_array": 0.96, "with_the_array's_own_slowing": 0.91, "weight_kept_percent": 92, "on_the_dopant_percent": 3.7, "mostly_in_its_shell": "p", "on_the_replaced_atom_when_undoped_percent": 1.3}, "scattering_potential_for_holes_eV_ang3": 29.0}, "no_result": {"HSE06": "It wasn't run in this cell."}, "agreement": "The methods agree on the number of free carriers. At the undoped lattice the gap narrows in r²SCAN, TASK and LAK. Against the rigid bands', the optical mass changes by no more than 8% in r²SCAN, TASK and LAK."}, "run_times": ["PBEsol relaxation of a doped cell in VASP, 6 runs (64 atoms): 184 to 775 s each on 16 vCPUs (AMD EPYC, Intel Xeon).", "r²SCAN relaxation of a doped cell in VASP, 3 runs (64 to 128 atoms): 1,386 to 7,087 s each on 32 vCPUs (Intel Xeon).", "r²SCAN bands of the doped cell in VASP (128 atoms): 12,657 s on 32 vCPUs (AMD EPYC).", "r²SCAN bands of the undoped cell in VASP (128 atoms): 4,540 s on 32 vCPUs (AMD EPYC).", "r²SCAN bands of the undoped cell with carriers in a uniform background in VASP (128 atoms): 3,368 s on 32 vCPUs (AMD EPYC).", "TASK bands of the doped cell in VASP (128 atoms): 5,402 s on 32 vCPUs (AMD EPYC).", "TASK bands of the undoped cell in VASP (128 atoms): 17,679 s on 32 vCPUs (AMD EPYC).", "TASK bands of the undoped cell with carriers in a uniform background in VASP (128 atoms): 21,939 s on 32 vCPUs (AMD EPYC).", "LAK bands of the doped cell in VASP (128 atoms): 4,525 s on 32 vCPUs (AMD EPYC).", "LAK bands of the undoped cell in VASP (128 atoms): 4,153 s on 32 vCPUs (AMD EPYC).", "LAK bands of the undoped cell with carriers in a uniform background in VASP (128 atoms): 3,407 s on 32 vCPUs (AMD EPYC).", "r²SCAN stress of the doped cell in VASP (128 atoms): 4,181 s on 60 vCPUs (Intel Xeon).", "r²SCAN stress of the undoped cell in VASP (128 atoms): 4,585 s on 60 vCPUs (Intel Xeon)."]}